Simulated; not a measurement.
{"subject": "Segregation of Ni to the coincidence interface of Cu(111) with N-terminated wurtzite AlN(000-1)", "series": ["Guests at the coincidence interface of Cu(111) with N-terminated wurtzite AlN(000-1), in which the guest changes", "Ni at the interfaces of Cu (fcc), in which the other material or the faces that meet changes"], "method": "Plane-wave PAW r²SCAN, at a cutoff of 510 eV, with no spin–orbit coupling, zero-point energy or entropy. The periodic cell has 160 sites and one guest for every 0.72 nm² of the interface, 9.1 Å from its images. Its size is fixed, and its second interface, whose atoms are held, is 14.5 Å away across the Cu. The learned potential PET-MAD proposed forms at the interface from 24 starts. r²SCAN relaxed 7 of those forms, mostly the likeliest to be lowest. The perfect crystal, in a cell of 108 sites, was searched likewise. The starts had the guest both on sites and in holes, and an atom that it replaces goes to the perfect crystal. A guest beside a vacancy wasn't tried, and a large one may lie lower there. Nor was it tried on the sites of the AlN or inside that, where it may lie lower. Relaxations ran to 0.015 eV/Å, looser than the program's default, on 6 k-points with a Gaussian smearing of 0.25 eV. Each energy is a single point on 34 k-points, at a smearing of 0.15 eV, with a search for lower electronic states, extrapolated to no smearing. In those the program solves a few k-points and interpolates to the rest, which isn't its default, and the search's trials take a coarser mesh. The other cells' meshes are about as dense. The other methods are such single points on r²SCAN's lowest structures, scaled to their own volume of Cu: PBEsol (480 eV, lengths × 0.9964) and RPBE (480 eV, lengths × 1.0269). Neighbours are an element's atoms up to 1.25 times as far as its nearest. A segregation energy is a form's energy less that of the guest's lowest form in the perfect crystal, so a negative one means that the interface binds it. Whether the guest would dissolve or precipitate isn't tested.", "known_errors": "In our tests on 6 cases at interfaces, twice the area moved the lowest segregation energy by 0.04 eV on average (8% of the mean size, and at most 0.11 eV), and the change in the work of separation by 0.07 eV on average (8% of the mean size, and at most 0.18 eV). Harder searches on other potentials found a form over 0.05 eV lower, in the bulk or at the interface, in none of 20 random cases, and on the faces in 4 of 20. None of those tests had a compound wire or SiO2. ", "lab_check": "Too few measurements could be compared to pass or fail our segregation energies at interfaces. Against the only one, a loosely measured enthalpy at Al's interface with Al₂O₃, r²SCAN bound the guest too weakly, by 57% of the measured size.", "clean_interface": {"method": "r²SCAN", "surface_cells_of_wire_and_partner": [13, 9], "angle_between_their_shortest_lattice_vectors_deg": 13.9, "wire_strain_percent": 0, "partner_principal_strains_percent": [-2.2, -2.2], "wire_thickness_A": 14.5, "partner_thickness_A": 10.3, "wire_atoms_in_a_full_layer": 13, "wire_atoms_added_at_the_interface": -3, "wires_outer_layers": [{"atoms": 10, "spacing_from_the_partners_first_layer_A": 1.85}], "pairs_across_the_interface": {"Cu-Al": {"shortest_A": 2.76, "within_3.04_A": {"pairs_per_nm2": 25.0, "mean_A": 2.9}}, "Cu-N": {"shortest_A": 1.92, "within_2.44_A": {"pairs_per_nm2": 16.7, "mean_A": 2.06}}}, "work_of_separation_J_m2": 4.02, "parted_face": "The faces keep the interface's own arrangement or number of atoms, so they aren't both perfect.", "work_of_adhesion_against_a_perfect_face_J_m2": 3.29, "work_of_parting_one_layer_within_the_wire_J_m2": 3.4, "found_by": "learned potentials' searches over translations and the number of the wire's atoms, with the lowest forms relaxed in r²SCAN. The orientation and termination were chosen, and the interface was kept sharp."}, "in_the_perfect_crystal": [{"form": "in place of Cu", "r²SCAN": {"site_without_the_guest": {"neighbours": "12 Cu at a mean 2.53 Å", "Voronoi_volume_A3": 11.4}, "guest_to_neighbours_A": {"Cu": [2.51, 2.51, 2.51, 2.52, 2.52, 2.52, 2.52, 2.52, 2.52, 2.52, 2.52, 2.52]}, "guest_Voronoi_volume_A3": 11.3, "largest_move_of_the_host_A": 0.02, "guest_Bader_charge_e": -0.08, "guest_Hirshfeld_moment_muB": 0.0}, "PBEsol": {"guest_Hirshfeld_moment_muB": 0.0}, "RPBE": {"guest_Hirshfeld_moment_muB": 0.0}}], "at_the_interface": [{"form": "in place of Cu, 2.9 Å from the plane (the tightest site)", "such_places_per_nm2": 1.39, "r²SCAN": {"site_without_the_guest": {"neighbours": "12 Cu at a mean 2.52 Å", "Voronoi_volume_A3": 11.3}, "guest_to_neighbours_A": {"Cu": [2.47, 2.47, 2.47, 2.48, 2.48, 2.48, 2.52, 2.52, 2.52, 2.56, 2.56, 2.56]}, "guest_Voronoi_volume_A3": 11.1, "largest_move_of_the_host_A": 0.07, "guest_Bader_charge_e": -0.12, "guest_Hirshfeld_moment_muB": 0.0, "segregation_energy_eV": -0.06}, "RPBE": {"guest_Hirshfeld_moment_muB": 0.0}}, {"form": "in place of Cu, 2.9 Å from the plane", "such_places_per_nm2": 4.17, "r²SCAN": {"site_without_the_guest": {"neighbours": "12 Cu at a mean 2.53 Å", "Voronoi_volume_A3": 11.4}, "guest_to_neighbours_A": {"Cu": [2.45, 2.47, 2.49, 2.5, 2.51, 2.51, 2.51, 2.51, 2.53, 2.53, 2.55, 2.59]}, "guest_Voronoi_volume_A3": 11.2, "largest_move_of_the_host_A": 0.07, "guest_Bader_charge_e": -0.11, "guest_Hirshfeld_moment_muB": 0.0, "segregation_energy_eV": -0.03}}, {"form": "in place of Cu, 3.0 Å from the plane", "such_places_per_nm2": 4.17, "r²SCAN": {"site_without_the_guest": {"neighbours": "11 Cu at a mean 2.51 Å", "Voronoi_volume_A3": 11.7}, "guest_to_neighbours_A": {"Cu": [2.37, 2.46, 2.47, 2.47, 2.48, 2.49, 2.5, 2.51, 2.54, 2.54, 2.55]}, "guest_Voronoi_volume_A3": 11.4, "largest_move_of_the_host_A": 0.08, "guest_Bader_charge_e": -0.11, "guest_Hirshfeld_moment_muB": 0.0, "segregation_energy_eV": 0.06}}, {"form": "in place of Cu, 2.9 Å from the plane", "such_places_per_nm2": 4.17, "r²SCAN": {"site_without_the_guest": {"neighbours": "11 Cu at a mean 2.52 Å", "Voronoi_volume_A3": 11.9}, "guest_to_neighbours_A": {"Cu": [2.4, 2.46, 2.48, 2.48, 2.48, 2.49, 2.49, 2.5, 2.52, 2.56, 2.58]}, "guest_Voronoi_volume_A3": 11.4, "largest_move_of_the_host_A": 0.17, "guest_Bader_charge_e": -0.11, "guest_Hirshfeld_moment_muB": 0.0, "segregation_energy_eV": 0.07}}, {"form": "in place of Cu, 2.9 Å from the plane", "such_places_per_nm2": 4.17, "r²SCAN": {"site_without_the_guest": {"neighbours": "11 Cu at a mean 2.52 Å", "Voronoi_volume_A3": 12.1}, "guest_to_neighbours_A": {"Cu": [2.42, 2.49, 2.49, 2.49, 2.49, 2.51, 2.51, 2.52, 2.53, 2.54, 2.56]}, "guest_Voronoi_volume_A3": 11.8, "largest_move_of_the_host_A": 0.07, "guest_Bader_charge_e": -0.06, "guest_Hirshfeld_moment_muB": 0.0, "segregation_energy_eV": 0.11}}, {"form": "interstitial, 0.8 Å from the plane", "such_places_per_nm2": 4.17, "r²SCAN": {"nearest_site_of_the_clean_cell_A": 1.67, "guest_to_neighbours_A": {"N": [2.19, 2.25], "Cu": [2.39, 2.45, 2.5, 2.54, 2.54, 2.59, 2.61, 2.61], "Al": [2.57, 3.14, 3.14]}, "guest_Voronoi_volume_A3": 11.5, "largest_move_of_the_host_A": 0.83, "guest_Bader_charge_e": 0.31, "guest_Hirshfeld_moment_muB": 0.83, "segregation_energy_eV": 0.19}}, {"form": "in place of Cu, 1.0 Å from the plane (the roomiest site)", "such_places_per_nm2": 4.17, "r²SCAN": {"site_without_the_guest": {"neighbours": "1 N at a mean 1.92 Å and 7 Cu at a mean 2.64 Å", "Voronoi_volume_A3": 14.1}, "guest_to_neighbours_A": {"N": [1.91], "Cu": [2.38, 2.49, 2.52, 2.57, 2.61, 2.77, 2.94]}, "guest_Voronoi_volume_A3": 13.7, "largest_move_of_the_host_A": 0.07, "guest_Bader_charge_e": 0.33, "guest_Hirshfeld_moment_muB": 0.85, "segregation_energy_eV": 0.3}}], "lowest_form": {"segregation_energy_eV": {"r²SCAN": -0.06, "RPBE": -0.04}, "agreement": "In r²SCAN the interface binds the guest. In RPBE the value is within 0.05 eV of zero. They span 0.02 eV, or 33% of the largest."}, "cohesion": {"method": "The cell is parted between its two materials by 13 Å of vacuum, with a dipole correction, and relaxed. The change in the work of separation is the guest's energy on the faces less that in its lowest form at the interface (Rice and Wang's measure), so a positive one strengthens it and a negative one embrittles it. This is ideal brittle parting, with no plasticity, and it matters only as far as the guest gathers there. r²SCAN relaxed 10 of the potential's forms on the faces. Some places that would also draw an added Cu atom out of the perfect crystal aren't counted for an added guest. The two materials stay joined at the cell's second interface.", "lab_check": "This sort missed its lab check, of the sign of a guest's effect on adhesion. With the guest in the lowest form that counted on either face, r²SCAN (in some cases r²SCAN+rVV10) had the right sign in 12 of 13 cases where it lowers a measured adhesion, and in 6 of 11 where it raises one (3 of 11 before we found values on oxides' faces unsound, and stopped counting them). With the guest kept on the wire's face those were 9 of 13 and 9 of 11. Most of the measurements are loose, and a bare face can be far more reactive than a real one.", "doubts": ["Some of these results are doubtful; see the notes after them."], "with_the_guest_on_the_face_of_the_wire": {"form": "in place of Cu, 2.0 Å beneath the outermost plane of the face of Cu", "r²SCAN": {"site_without_the_guest": {"neighbours": "12 Cu at a mean 2.51 Å", "Voronoi_volume_A3": 11.1}, "guest_to_neighbours_A": {"Cu": [2.44, 2.44, 2.46, 2.5, 2.5, 2.5, 2.51, 2.51, 2.51, 2.52, 2.52, 2.52]}, "guest_Voronoi_volume_A3": 11.0, "largest_move_of_the_host_A": 0.17, "guest_Bader_charge_e": -0.07, "guest_Hirshfeld_moment_muB": 0.0, "change_in_work_function_eV": 0.0, "segregation_energy_eV": -0.02}, "PBEsol": {"guest_Hirshfeld_moment_muB": 0.0}, "RPBE": {"guest_Hirshfeld_moment_muB": 0.0}, "change_in_work_of_separation_eV_per_guest": {"r²SCAN": 0.04, "RPBE": 0.02}}, "with_the_guest_on_the_face_of_the_other_material": {"form": "added, 1.1 Å beyond the outermost plane of the face of AlN", "r²SCAN": {"guest_to_neighbours_A": {"N": [1.99, 1.99, 2.02], "Al": [2.52, 2.53, 2.53]}, "largest_move_of_the_host_A": 0.27, "guest_Bader_charge_e": 0.97, "guest_Hirshfeld_moment_muB": 1.61, "change_in_work_function_eV": -0.79}, "PBEsol": {"guest_Hirshfeld_moment_muB": 1.49}, "RPBE": {"guest_Hirshfeld_moment_muB": 1.5}}, "notes_on_the_results": {"doubts": ["In r²SCAN, PBEsol and RPBE, on the faces, the cell without the guest is magnetic, and the guest can change its moments.", "The clean Cu parts more easily within itself, so this isn't where the joint would break, and its own atoms may also gain by staying on the other face.", "So its faces are metastable, and the value of a guest that disturbs them is unsure by up to about 1.5 eV."]}}, "structure": {"about": "The lowest form at the interface, relaxed in r²SCAN, in Å, from the guest outwards. The interface is normal to z.", "cell": [[8.849, 2.19, 0.0], [-6.321, 6.569, 0.0], [0.0, 0.0, 24.717]], "atoms": "Ni 0.00 0.00 0.00; Cu 2.47 0.02 0.03; Cu -1.26 2.13 0.03; Cu -1.21 -2.15 0.03; Cu 0.26 -1.46 1.98; Cu -1.39 0.52 1.98; Cu 1.14 0.95 1.99; Cu 1.25 0.74 -2.05; Cu -1.27 0.72 -2.05; Cu 0.01 -1.46 -2.05; Cu 1.23 2.24 -0.02; Cu -2.56 -0.06 -0.02; Cu 1.32 -2.19 -0.02; Cu -0.02 2.93 -2.06; Cu 2.54 -1.45 -2.07; Cu -2.53 -1.48 -2.06; Cu -1.14 3.54 2.01; Cu -2.49 -2.76 2.01; Cu 3.64 -0.78 2.01; N 0.41 -1.69 3.88; N -1.67 0.50 3.88; N 1.27 1.21 3.88; Cu -3.77 2.13 0.04; Cu 3.78 0.74 -2.04; Cu -2.53 2.91 -2.04; Cu -1.26 -3.65 -2.04; Cu 1.26 -0.72 -4.12; Cu -1.26 -0.72 -4.12; Cu 0.00 1.46 -4.12; Cu 2.52 2.93 -2.05; Cu 1.27 -3.65 -2.05; Cu -3.80 0.72 -2.05; Cu 3.82 -2.23 0.02; Cu -3.90 -0.69 2.02; Cu 1.36 3.72 2.02; Cu 2.55 -3.04 2.02; Al -1.27 -1.20 4.44; Al 1.69 -0.49 4.44; Al -0.41 1.71 4.44; Cu 5.01 -0.01 0.02; Cu 0.00 -2.91 -4.11; Cu 2.53 1.46 -4.11; Cu -2.53 1.46 -4.11; Cu -5.12 0.01 0.04; N -2.52 -2.43 3.91; N 3.38 -0.96 3.91; N -0.85 3.41 3.91; Al 0.81 -3.40 4.42; Al -3.35 1.01 4.42; Cu 2.53 -2.91 -4.11; Cu -3.79 -0.72 -4.11; Al 2.55 2.41 4.42; Cu 1.26 3.65 -4.11; Cu -2.52 -2.92 -4.12; Cu 3.79 -0.72 -4.12; Cu -1.27 3.65 -4.12; Cu 5.05 -1.46 -2.06; Cu -5.06 1.46 2.14; N -4.60 -0.21 3.81; N -3.82 2.70 3.82; Cu 0.00 0.00 -6.22; Al 3.79 -2.67 4.46; Al 4.65 0.26 4.46; N -1.27 -1.21 6.36; N 1.69 -0.49 6.36; N -0.41 1.71 6.36; Cu -6.28 2.23 0.04; Cu -5.06 1.46 -4.11; Cu -1.26 -2.18 -6.19; Cu 1.26 -2.19 -6.19; Cu -2.52 0.01 -6.19; Cu 2.52 0.01 -6.19; Cu -1.26 2.18 -6.19; Cu 1.27 2.19 -6.19; Cu 6.34 -2.15 0.02; Al 0.42 -1.70 6.95; Al -1.68 0.50 6.95; Al 1.27 1.22 6.95; N 0.84 -3.41 6.34; N -3.37 0.99 6.34; N 2.54 2.43 6.34; Cu 3.79 -2.19 -6.17; Cu -3.80 2.19 -6.17; Al -2.52 -2.43 6.96; Al 3.37 -0.96 6.96; Al -0.84 3.41 6.96; N 3.79 -2.67 6.37; N 4.64 0.26 6.37; N -6.74 1.91 3.82; Cu -5.05 0.01 -6.17; Cu 5.06 0.01 -6.17; Al 6.75 -1.95 4.46; Al -4.62 -0.23 6.96; Al -3.80 2.69 6.95; Cu 0.01 -1.46 -8.29; Cu -1.27 0.73 -8.29; Cu 1.27 0.75 -8.29; Cu -2.52 -1.45 -8.23; Cu 2.52 -1.45 -8.24; Cu 0.00 2.92 -8.24; N 0.42 -1.70 8.86; N -1.68 0.50 8.86; N 1.27 1.22 8.86; Cu -1.25 -3.65 -8.22; Cu -2.54 2.92 -8.22; Cu 3.80 0.75 -8.22; Cu -6.32 2.19 -6.17; Cu 6.33 -2.19 -6.17; Cu 1.27 -3.65 -8.24; Cu -3.79 0.74 -8.24; Cu 2.54 2.93 -8.24; N 6.75 -1.94 6.37; N -2.53 -2.43 8.87; N 3.38 -0.97 8.87; N -0.84 3.42 8.87; Al -1.26 -1.20 9.46; Al 1.69 -0.48 9.46; Al -0.41 1.71 9.46; Cu 5.06 -1.45 -8.20; Al -6.73 1.94 6.95; N -4.63 -0.23 8.87; N -3.79 2.69 8.87; Al 0.84 -3.40 9.47; Al -3.37 0.98 9.47; Al 2.54 2.44 9.47; Cu -1.25 -0.74 -10.40; Cu 1.29 -0.71 -10.40; Cu -0.02 1.48 -10.40; Al 3.80 -2.67 9.47; Al 4.64 0.25 9.47; Cu 0.00 -2.93 -10.36; Cu -2.54 1.48 -10.36; Cu 2.55 1.47 -10.36; Cu -2.52 -2.93 -10.24; Cu 3.81 -0.71 -10.24; Cu -1.27 3.66 -10.24; Cu -3.77 -0.73 -10.31; Cu 2.53 -2.89 -10.31; Cu 1.25 3.65 -10.31; N -6.74 1.95 8.87; N -1.26 -1.20 11.38; N 1.68 -0.49 11.38; N -0.41 1.71 11.38; Cu -5.05 1.47 -10.38; Al 6.75 -1.94 9.47; N 0.85 -3.40 11.38; N -3.37 0.98 11.38; N 2.53 2.44 11.38; Al 0.41 -1.70 12.02; Al -1.68 0.51 12.02; Al 1.28 1.22 12.02; N 4.63 0.25 11.39; N 3.80 -2.68 11.39; Al -2.53 -2.41 12.01; Al 3.36 -0.98 12.01; Al -0.82 3.41 12.01; Al -3.79 2.67 12.03; Al -4.64 -0.23 12.03; N 6.75 -1.93 11.39; Al -6.73 1.96 12.03"}, "notes_on_the_results": {"doubts": ["In PBEsol, at the interface, there's no value. Another form or spin state lies over 0.05 eV below r²SCAN's lowest there, in that method."]}, "run_times": ["relaxations with the learned potential PET-MAD, which propose the guest's sites, 3 runs (108 to 160 atoms): 90 to 303 s each on 16 vCPUs (AMD EPYC, Intel Xeon).", "r²SCAN relaxation, 6 runs (108 to 160 atoms): 95 to 494 s each on 8 vCPUs (AMD EPYC, Intel Xeon).", "r²SCAN relaxation, in which at least one calculation stopped for want of memory: 332 s on 8 vCPUs (AMD EPYC).", "r²SCAN relaxation, 2 runs (109 to 160 atoms): 11 to 32 s each on one H200.", "r²SCAN single point, with a search for lower electronic states, in the DFT code, 2 runs (108 to 160 atoms): 36 to 134 s each on one H200.", "r²SCAN single point, with a search for lower electronic states, in the DFT code, 2 runs (108 to 160 atoms): 453 to 680 s each on 16 vCPUs (AMD EPYC).", "PBEsol stresses of the perfect crystal, for its lattice, in the DFT code (1 atoms): 4 s on 16 vCPUs (AMD EPYC).", "PBEsol single point, with a search for lower electronic states, in the DFT code, 2 runs (108 to 160 atoms): 582 to 654 s each on 16 vCPUs (Intel Xeon, Intel Xeon 6975P-C).", "PBEsol single point, with a search for lower electronic states, in the DFT code, 3 runs (108 to 160 atoms): 22 to 120 s each on one H200.", "RPBE stresses of the perfect crystal, for its lattice, in the DFT code (1 atoms): 5 s on 16 vCPUs (AMD EPYC).", "RPBE single point, with a search for lower electronic states, in the DFT code, 2 runs (108 to 160 atoms): 471 to 741 s each on 16 vCPUs (AMD EPYC).", "RPBE single point, with a search for lower electronic states, in the DFT code, 3 runs (108 to 161 atoms): 30 to 124 s each on one H100.", "r²SCAN relaxation, 9 runs (160 to 161 atoms): 299 to 4,698 s each on 16 vCPUs (AMD EPYC, Intel Xeon, Intel Xeon 6975P-C).", "r²SCAN single point, with a search for lower electronic states, in the DFT code, 7 runs (160 to 161 atoms): 376 to 1,089 s each on 32 vCPUs (AMD EPYC, Intel Xeon).", "RPBE single point, with a search for lower electronic states, in the DFT code, 2 runs (160 atoms): 37 to 138 s each on one H200.", "r²SCAN relaxation, 14 runs (160 to 161 atoms): 27 to 79 s each on one H100.", "r²SCAN single point, with a search for lower electronic states, in the DFT code, 2 runs (160 to 161 atoms): 129 to 134 s each on one H100.", "PBEsol single point, with a search for lower electronic states, in the DFT code, 2 runs (160 to 161 atoms): 91 to 120 s each on one H100."]}